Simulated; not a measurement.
{"formula": "Tl4MnBr6", "space_group": "P4/mnc", "property": "a calculation that gave no result", "of": {"calculation": "magnetocrystalline anisotropy", "settings": {"functional": "r2SCAN", "self-consistent": false}}, "method": {"name": "magnetocrystalline anisotropy, for the crystal as relaxed in r²SCAN+U+rVV10 (U = 1.7 eV on Mn)", "program": "dft"}, "notes": ["The remaining notes are on the crystal's structure and ground state.", "In our tests on five chlorides and bromides, the gap in r²SCAN with a U was up to 1.5 eV too narrow.", "With spin–orbit coupling a gap in r²SCAN+U+rVV10 is usually too narrow, so it needn't be nearer the real one than the gap without.", "r²SCAN+U+rVV10 can choose the wrong magnetic order, or give one to a crystal that really has none."], "structure": {"cell": {"a": 8.547, "c": 9.262}, "sites": [["Tl", "8g", 0.1458, 0.6458, 0.25], ["Mn", "2a", 0, 0, 0], ["Br", "4e", 0, 0, 0.2842], ["Br", "8h", 0.1377, 0.2951, 0]], "relaxed_in": "r²SCAN+U+rVV10 (U = 1.7 eV on Mn)", "starting_structure": "a calculated one from the Alexandria database"}, "ground_state": {"method": "r²SCAN+U+rVV10", "program": "dft", "energy_above_hull_meV_per_atom": 2, "magnetic_order": "antiferromagnetic"}, "notes_on_the_results": {"notes": ["The anisotropy is not settled, since spin–orbit coupling cants the spins or mixes the levels too strongly for second variation to hold. Second variation gives K = −0.044 MJ/m³, which isn't given as a value. Spin–orbit coupling is added to the collinear state by second variation. In r²SCAN the spin moments within atomic spheres are Mn ±4.49 μB. This calculation leaves out the U, so its moments and gap differ from the ground state's. Without spin–orbit coupling, and on a rough k-mesh, the gap is about 2.6 eV. The finest k-mesh has 216 points, with 354 empty bands and a smearing of 0.05 eV.", "The remaining notes are on the crystal's structure and ground state.", "The spins lie 7.6 Å or more apart and hardly couple, so they would be paramagnetic at all but the lowest temperatures."]}, "run_times": {"this_calculation": ["r²SCAN single point with force-theorem magnetic anisotropy, 2 runs (22 atoms, 3×3×3 k-mesh, spin-polarised): 1.7 min and 5.0 min (6×6×6 k-mesh for the non-self-consistent bands) on 16 vCPUs (Intel Xeon).", "pymatgen, Ewald sums of magnetic dipoles: 1 s on 4 vCPUs (Intel Xeon).", "Together these used 1.8 vCPU-hours."]}}